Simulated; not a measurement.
{"material": "amorphous Al₄₃Sc₂₉Hf₂₈ oxide", "family": "amorphous high-κ oxides", "design": {"base": "Al", "second": "Sc", "second_percent": 29, "third": "Hf", "third_percent": 28, "fourth": null, "fourth_percent": 0, "nitrogen": 0}, "nominal_atomic_percent": {"Al": 16.29, "Hf": 10.61, "O": 62.12, "Sc": 10.98}, "method": "One cell of this glass, which learned potentials quenched from the melt and DFT then relaxed. One cell's values scatter about the glass's. Springs kept the hot anions from pairing. So fast a quench leaves more disorder than a real glass has, and the composition may really crystallise or unmix. VASP then calculated the cells in r²SCAN+rVV10 at one k-point, without spin. A cell counts as relaxed if no force is over 0.15 eV/Å. A learned potential proposes how the ions follow a strain or a field, and directions in which it slides are pinned. That can leave one cell's modulus a fifth too high. The moduli are Voigt's averages, an upper bound. Neighbours are counted within 1.32 times the cation's usual distance to its three nearest anions, and their means are over the cations. The mean bond length averages each kind of bond's median. The formation energy is from the elements' crystals and molecules, whose runs had their own cutoff and k-meshes, with no correction. The electrons' responses are plain r²SCAN's. The spectrum is of independent electrons on a finer mesh, with the empty bands raised by HSE06's shift. Tauc's line is fitted where α is 30,000 to 200,000 per cm, and no gap is given where it ends well below the cells' lowest transitions. The index is at 633 nm, from ε∞ in a finite field, with that spectrum's dispersion.", "check_against_measurements": {"summary": "Against measurements on dense films and bulk glasses of oxides and oxynitrides, this method's mean error, and its root-mean-square error in a change, were: density 1% low and 5% (45 cases); Young's modulus 18% low and 21% (29 cases); index 1% high and 3% (34 cases); dielectric constant κ 3% low and 37% (76 cases); Tauc gap 13% low and 23% (31 cases, and 1 with no value). Over amorphous materials of all sorts, they were 1% high and 2% for 50 bond lengths, and 1% high and 13% for 53 coordination numbers. No formation energy or thermal conductivity was compared.", "properties": {"density": {"bar": "met", "least_change_taken_as_resolved": "12%"}, "Young's modulus": {"bar": "missed, with an error in a change of 21% (23% among films), against a bar of 11% and 64% for predicting no change", "least_change_taken_as_resolved": "26%"}, "refractive index": {"bar": "missed, with an error in a change of 4.1% among films, against a bar of 3.5% and 19% for predicting no change", "least_change_taken_as_resolved": "7%"}, "dielectric constant κ": {"bar": "missed, with an error in a change of 37% (45% among films), against a bar of 15% and 90% for predicting no change", "least_change_taken_as_resolved": "57%"}, "Tauc gap": {"bar": "missed, with an error in a change of 23%, against a bar of 9% and 39% for predicting no change", "least_change_taken_as_resolved": "26%"}, "mean bond length": {"bar": "missed, with an error in a change of 2.7% among films, against a bar of 2% and 22% for predicting no change", "least_change_taken_as_resolved": "4%"}, "mean coordination number": {"bar": "missed, with an error in a change of 13% (15% among films), against a bar of 10% and 69% for predicting no change", "least_change_taken_as_resolved": "17%"}}}, "atoms_in_the_cell": {"Al": 17, "Hf": 11, "O": 64, "Sc": 11}, "density_g_per_cm3": 5.65, "youngs_modulus_gpa": 144.233, "mean_coordination": 5.538, "mean_bond_length_angstrom": 2.0, "formation_energy_ev_per_atom": -3.56, "static_dielectric_constant": 16.664, "refractive_index": 1.953, "tauc_gap_ev": 5.77, "bulk_modulus_gpa": 111.156, "shear_modulus_gpa": 56.177, "electronic_dielectric_constant": 3.722, "hse06_gap_between_levels_at_gamma_ev": 5.722, "failures": [], "structure_from_the_learned_potential": {"cubic_cell_side_angstrom": 10.528, "positions_angstrom": {"Al": [[0.279, 10.034, 5.675], [6.018, 4.751, 7.875], [3.742, 10.112, 8.075], [9.28, 2.135, 6.734], [5.665, 8.308, 6.957], [1.01, 6.357, 2.9], [4.219, 3.267, 3.932], [1.48, 9.331, 2.762], [0.378, 4.189, 7.727], [8.703, 0.814, 3.828], [8.471, 6.12, 3.501], [2.317, 4.972, 5.384], [5.211, 3.012, 10.353], [1.847, 1.36, 3.706], [6.255, 0.78, 7.018], [4.468, 8.833, 2.418], [10.408, 3.688, 4.348]], "Hf": [[1.78, 3.375, 10.346], [9.06, 8.121, 1.392], [1.134, 0.684, 8.464], [9.168, 5.516, 9.856], [7.045, 3.566, 4.826], [5.144, 6.162, 4.322], [7.257, 0.323, 1.41], [3.292, 5.909, 8.31], [6.398, 7.342, 9.819], [10.253, 1.532, 1.417], [4.011, 5.718, 1.275]], "O": [[10.379, 3.505, 6.087], [4.562, 7.222, 10.509], [2.032, 6.313, 1.439], [1.522, 0.568, 2.096], [9.193, 10.287, 2.218], [1.746, 2.762, 8.225], [2.627, 0.542, 7.081], [4.24, 9.291, 4.115], [7.066, 0.001, 3.524], [10.433, 9.671, 8.927], [0.766, 3.267, 1.508], [6.385, 8.854, 8.504], [3.802, 4.767, 3.059], [4.859, 7.145, 2.558], [7.802, 7.849, 2.98], [2.009, 7.349, 8.83], [6.465, 1.989, 0.566], [4.954, 0.829, 8.196], [8.273, 1.949, 5.243], [7.579, 9.124, 0.211], [5.526, 4.42, 0.858], [5.24, 6.51, 7.987], [1.58, 10.268, 4.444], [8.533, 3.864, 0.334], [6.207, 3.344, 8.941], [9.857, 5.806, 7.795], [2.748, 10.076, 9.551], [1.064, 5.03, 4.11], [0.952, 1.459, 10.296], [6.289, 7.266, 5.637], [3.954, 8.696, 7.065], [3.362, 6.45, 5.347], [8.381, 1.998, 2.41], [8.836, 4.284, 3.856], [5.455, 1.856, 5.833], [2.81, 3.239, 5.216], [6.294, 9.826, 6.026], [1.011, 8.66, 6.452], [0.446, 8.722, 1.487], [10.481, 0.832, 6.785], [7.239, 4.518, 6.576], [7.825, 6.59, 0.571], [1.805, 5.196, 7.059], [8.79, 0.907, 10.462], [5.905, 2.661, 3.343], [2.91, 9.035, 1.641], [8.872, 6.88, 5.04], [7.84, 1.03, 7.781], [7.395, 5.819, 8.767], [6.816, 5.287, 3.387], [8.701, 8.263, 7.46], [9.44, 3.063, 8.265], [4.287, 4.203, 7.607], [5.151, 4.35, 5.108], [3.242, 4.868, 10.027], [3.636, 2.295, 0.122], [10.122, 7.297, 10.145], [0.177, 2.004, 3.771], [3.565, 1.627, 3.436], [5.197, 10.239, 1.608], [9.309, 9.971, 4.831], [0.516, 4.656, 9.559], [1.567, 7.819, 3.731], [9.853, 6.392, 2.387]], "Sc": [[0.132, 7.782, 8.049], [7.764, 8.696, 4.792], [5.282, 0.546, 4.221], [2.716, 8.446, 5.353], [7.972, 2.453, 9.463], [1.722, 7.916, 0.184], [3.251, 0.436, 0.805], [3.572, 2.447, 7.005], [8.395, 9.789, 8.802], [7.192, 3.668, 1.842], [8.245, 6.357, 6.796]]}}, "structure_relaxed_by_dft": {"cubic_cell_side_angstrom": 10.501, "positions_angstrom": {"Al": [[0.323, 10.04, 5.682], [5.98, 4.762, 7.877], [3.746, 10.076, 8.131], [9.236, 2.117, 6.728], [5.668, 8.314, 6.957], [1.011, 6.369, 2.866], [4.195, 3.208, 3.764], [1.466, 9.356, 2.792], [0.36, 4.162, 7.677], [8.747, 0.834, 3.821], [8.422, 6.103, 3.481], [2.325, 4.868, 5.27], [5.194, 3.031, 10.338], [1.854, 1.469, 3.745], [6.252, 0.778, 6.981], [4.477, 8.766, 2.43], [10.334, 3.686, 4.312]], "Hf": [[1.79, 3.396, 10.318], [9.055, 8.096, 1.391], [1.151, 0.677, 8.483], [9.16, 5.492, 9.823], [6.966, 3.507, 4.818], [5.128, 6.123, 4.373], [7.26, 0.326, 1.416], [3.23, 5.858, 8.186], [6.395, 7.329, 9.839], [10.215, 1.578, 1.415], [3.982, 5.732, 1.264]], "O": [[10.313, 3.479, 6.047], [4.598, 7.34, 0.131], [2.028, 6.363, 1.395], [1.476, 0.607, 2.108], [9.197, 10.268, 2.19], [1.771, 2.74, 8.192], [2.634, 0.501, 7.092], [4.264, 9.24, 4.137], [7.107, 10.499, 3.539], [10.433, 9.624, 8.941], [0.832, 3.292, 1.544], [6.389, 8.836, 8.498], [3.689, 4.726, 3.004], [4.796, 7.082, 2.641], [7.779, 7.832, 2.985], [2.013, 7.311, 8.806], [6.438, 1.984, 0.553], [4.945, 0.851, 8.152], [8.235, 1.929, 5.24], [7.556, 9.068, 0.222], [5.52, 4.439, 0.867], [5.193, 6.473, 8.064], [1.623, 10.308, 4.459], [8.572, 3.812, 0.338], [6.181, 3.362, 8.928], [9.84, 5.791, 7.756], [2.754, 10.082, 9.618], [1.031, 5.013, 4.061], [0.854, 1.54, 10.244], [6.271, 7.228, 5.677], [3.957, 8.669, 7.09], [3.337, 6.389, 5.387], [8.34, 1.99, 2.386], [8.758, 4.248, 3.797], [5.468, 1.839, 5.771], [2.689, 3.039, 5.026], [6.301, 9.793, 6.012], [1.031, 8.653, 6.451], [0.473, 8.68, 1.509], [10.455, 0.832, 6.813], [7.13, 4.539, 6.517], [7.805, 6.521, 0.606], [1.785, 5.083, 6.947], [8.733, 0.877, 10.414], [5.894, 2.64, 3.267], [2.919, 9.079, 1.707], [8.85, 6.836, 5.022], [7.825, 1.034, 7.754], [7.391, 5.807, 8.745], [6.756, 5.273, 3.416], [8.685, 8.258, 7.4], [9.387, 3.087, 8.236], [4.273, 4.163, 7.52], [5.017, 4.253, 5.029], [3.268, 4.89, 9.959], [3.623, 2.312, 0.126], [10.06, 7.296, 10.102], [0.099, 1.982, 3.752], [3.575, 1.565, 3.213], [5.228, 10.21, 1.696], [9.349, 9.948, 4.804], [0.534, 4.657, 9.499], [1.568, 7.818, 3.741], [9.819, 6.367, 2.375]], "Sc": [[0.133, 7.752, 8.025], [7.795, 8.679, 4.808], [5.308, 0.501, 4.162], [2.727, 8.418, 5.359], [7.933, 2.438, 9.439], [1.781, 8.033, 0.157], [3.32, 0.529, 1.02], [3.566, 2.393, 6.962], [8.389, 9.764, 8.801], [7.207, 3.698, 1.837], [8.215, 6.33, 6.779]]}}, "run_times": ["melt and quench on the learned potential PET-MAD-S 1.6 (with VASP's single points, to correct its pressure), 6 runs (98 to 103 atoms): 6,116 to 10,723 s each on 4 vCPUs (AMD EPYC).", "r²SCAN+rVV10 relaxation in VASP, 6 runs (98 to 103 atoms): 355 to 1,114 s each on 16 vCPUs (AMD EPYC, Intel Xeon).", "r²SCAN response to a field in VASP, 4 runs (103 atoms): 1,200 to 1,422 s each on 16 vCPUs (AMD EPYC, Intel Xeon).", "r²SCAN+rVV10 force constants in VASP, 4 runs (103 atoms): 519 to 1,603 s each on 16 vCPUs (AMD EPYC, Intel Xeon).", "r²SCAN+rVV10 elastic constants in VASP, 6 runs (98 to 103 atoms): 1,021 to 2,750 s each on 16 vCPUs (AMD EPYC, Intel Xeon).", "HSE06 levels in VASP, 4 runs (103 atoms): 141 to 280 s each on 16 vCPUs (AMD EPYC, Intel Xeon).", "r²SCAN optical spectrum in VASP, 4 runs (103 atoms): 685 to 871 s each on 16 vCPUs (AMD EPYC, Intel Xeon)."]}